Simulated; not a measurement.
{"formula": "YNiSi", "space_group": "I4_1md", "property": "plasma frequency and Fermi velocity", "method": {"name": "r²SCAN", "program": "The DFT code and BoltzTraP2 26.3.1", "known_error": "In our tests on 28 metals, its plasma frequencies missed the measured ones by 13% in the median and were mostly too high, most of all in the magnets Fe and FeSn, at 1.7 and 2.6 times the measured."}, "notes": ["BoltzTraP2 interpolated the bands from 180 irreducible k-points. The sums over the Fermi surface are at 300 K, without spin–orbit coupling. The plasma frequency is Drude's, unscreened. All electrons are taken to have one mean free path λ, which isn't calculated. Correlations that make electrons heavier are left out."], "values": {"plasma_frequency_eV": 4.1, "rms_fermi_velocity_1e5_m_per_s": 4.35, "resistivity_times_mean_free_path_1e-16_ohm_m2": 13.2, "lowest_plasma_frequency_eV": 3.92, "highest_plasma_frequency_eV": 4.18, "resistivity_times_mean_free_path_along_best_axis_1e-16_ohm_m2": 11.9, "resistivity_times_mean_free_path_along_worst_axis_1e-16_ohm_m2": 16.7}, "structure": {"cell": {"a": 3.997, "c": 13.545}, "sites": [["Y", "4a", 0, 0, 0], ["Ni", "4a", 0, 0, 0.4127], ["Si", "4a", 0, 0, 0.5816]], "relaxed_in": "r²SCAN", "starting_structure": "a calculated one from the Alexandria database"}, "ground_state": {"method": "r²SCAN", "program": "dft", "energy_above_hull_meV_per_atom": 0, "magnetic_order": "none"}, "notes_on_the_results": {"notes": ["The plasma frequency is 4.18 eV in the ab plane and 3.92 along c, with a root mean square of 4.10. On their own k-mesh, these sums have 0.61 states per eV and atom at the Fermi level.", "The resistivity times λ is 11.9 × 10⁻¹⁶ Ω m² in the ab plane and 16.7 along c, with a harmonic mean of 13.2."]}, "run_times": {"this_property": ["r²SCAN single point with band energies, 3 runs (6 atoms, 400 k-points): from 13 s (bands at 87 k-points) to 23 s (bands at 320 k-points) on 4 vCPUs (AMD EPYC), summing to 51 s.", "BoltzTraP2, band interpolation and Boltzmann transport, 2 runs (6 atoms, 7 bands): 6 s (87 irreducible k-points) and 8 s (180 irreducible k-points) on 4 vCPUs (AMD EPYC).", "Together these used 4.3 vCPU-minutes."]}}